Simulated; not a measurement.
{"formula": "Hf5Fe4Co", "space_group": "P4/mmm", "property": "electric field gradients and quadrupole couplings", "method": {"name": "r²SCAN", "program": "dft", "known_error": "In our tests on 74 crystals, none a known magnet or with a U, 83 quadrupole couplings lay typically 10% from the measured ones, but small ones can be far off, and in four salts with nearly degenerate d orbitals Fe's Mössbauer splittings were mostly 1.6 to 3 times too large."}, "notes": ["The gradients are for atoms at rest. Vzz is the tensor's principal value of largest size. A coupling is the size of eQVzz/h, for the isotope's tabulated quadrupole moment Q (Stone, IAEA, INDC(NDS)-0833, 2021). A site's number counts its element's sites in the structure's order.", "Spin–orbit coupling is left out, which can move the gradients at and beside Hf. In our tests it moved some heavy elements' by next to nothing, and Bi's in Bi₂Se₃ by over half.", "The gradients are those of the magnetic state, whose order, uneven filling of the orbitals or slight distortion can give a site a gradient or an asymmetry that the structure's symmetry forbids. Where it makes a site's atoms differ, the largest is given. An NQR line leaves out the hyperfine field of that order, which would split it.", "The remaining notes are on the crystal's structure and ground state.", "r²SCAN puts the magnetic metals Cr, Fe and Co too low in energy beside many of their compounds, so one that has been made can seem unstable, most of all where that element is among its competing phases.", "r²SCAN can give a metal moments that are too large, or that the real one lacks, and can choose the wrong order."], "caution": "The crystal's structure or ground state is in some doubt; see the notes after the results.", "structure": {"cell": {"a": 3.133, "c": 15.803}, "sites": [["Hf", "1a", 0, 0, 0], ["Hf", "2g", 0, 0, 0.1985], ["Hf", "2g", 0, 0, 0.3975], ["Fe", "2h", 0.5, 0.5, 0.0997], ["Fe", "2h", 0.5, 0.5, 0.2995], ["Co", "1d", 0.5, 0.5, 0.5]], "relaxed_in": "r²SCAN", "starting_structure": "a calculated one from the Alexandria database"}, "values": {"sites": {"Hf1": {"Vzz_1e21_V_per_m2": 2.62, "asymmetry": 0.12, "isotope": "177Hf", "quadrupole_coupling_size_MHz": 213, "highest_NQR_line_MHz": 45.7}, "Hf2": {"Vzz_1e21_V_per_m2": 2.92, "asymmetry": 0.01, "isotope": "177Hf", "quadrupole_coupling_size_MHz": 238, "highest_NQR_line_MHz": 51.0}, "Hf3": {"Vzz_1e21_V_per_m2": 3.24, "asymmetry": 0.18, "isotope": "177Hf", "quadrupole_coupling_size_MHz": 264, "highest_NQR_line_MHz": 56.5}, "Fe1": {"Vzz_1e21_V_per_m2": null}, "Fe2": {"Vzz_1e21_V_per_m2": 0.49, "asymmetry": 0.48}, "Co": {"Vzz_1e21_V_per_m2": 1.05, "asymmetry": 0.14, "Vzz_axis": "at right angles to c", "isotope": "59Co", "quadrupole_coupling_size_MHz": 10.7, "highest_NQR_line_MHz": 2.29}}}, "ground_state": {"method": "r²SCAN", "program": "dft", "energy_above_hull_meV_per_atom": 51, "magnetic_order": "antiferromagnetic"}, "notes_on_the_results": {"notes": ["In 10²¹ V/m², Vzz comes out as −0.25 (asymmetry 0.76) at Fe1. That isn't given as a value, since it changes much with the k-points.", "By Löwdin's projections, Co's d orbitals hold 7.80 electrons, and dxy + dx²−y² − (dxz + dyz)/2 − dz² is +0.01, with z along the axis of Vzz. These counts move charge from anions to cations, so they compare only between sites with like neighbours, and to about 0.03 electron. A positive imbalance makes Vzz more positive, but uneven p orbitals, which aren't counted, often outweigh it.", "At Hf1, Hf2, Hf3 and Fe2, a coarser mesh of k-points may change the gradient by up to a quarter, or by 0.04 × 10²¹ V/m² where it is small.", "The remaining notes are on the crystal's structure and ground state.", "In its magnetic order, a distortion strains the crystal by up to 0.7%, which is averaged out in the structure that is given."]}, "run_times": {"this_property": ["r²SCAN single point with electric field gradients, 2 runs (20 atoms, spin-polarised): 1.8 min (336 k-points) and 3.2 min (588 k-points) on 16 vCPUs (AMD EPYC).", "r²SCAN single point (20 atoms, 288 k-points, spin-polarised): 2.5 min on 16 vCPUs (AMD EPYC).", "Together these used 2.0 vCPU-hours."]}}